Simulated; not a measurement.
{"formula": "ScHfPt4Ge2", "space_group": "Amm2", "property": "relaxed structure and formation energy", "method": {"name": "r²SCAN", "program": "our DFT code", "known_error": "On alloys and other crystals with few anions or none in our tests, it missed measured formation enthalpies by 0.05 eV per atom and volumes by 1.5% on average. Its competing phases and elements may have used any of our builds. Put on one zero, their energies agreed within 0.13 meV per atom in nine of ten, but about one magnetic run in fifty ended in another state."}, "notes": ["A learned potential took the relaxation's first steps, and DFT finished it. No distortion of lower symmetry was looked for, except any that an order of spins or orbitals brings, so the crystal may be unstable against one.", "The values with spin–orbit coupling rest on a further run, with no atom moved. All the others leave it out. In our tests on six compounds, our DFT code and VASP differed by 0.01 eV per atom on average in the coupling's effect on the formation energy.", "The hull is built from a list of measured and predicted phases of these elements, in the same method. Most of those were relaxed by a learned potential and then loosely by DFT, which in a few left the potential's cell as it was.", "In our tests the cohesive energies of 22 transition metals missed by 0.4 eV per atom on average, and a compound carries its elements' errors in proportion.", "The states at the Fermi level are averaged over about 0.1 eV.", "A label such as Pt1 counts that element's sites, in the structure's order.", "The formation energy is relative to hcp Sc (ferromagnetic in r²SCAN, unlike the real metal; the moments lower that metal by about 40 meV per Sc atom), hcp Hf, fcc Pt and diamond Ge.", "Our list of phases has no other structure of this formula, so none was compared."], "structure": {"cell": {"a": 7.029, "b": 3.756, "c": 10.093}, "sites": [["Sc", "2a", 0, 0, 0], ["Hf", "2b", 0.5, 0, 0.0887], ["Pt", "4c", 0.202, 0, 0.676], ["Pt", "4c", 0.3007, 0, 0.4135], ["Ge", "2a", 0, 0, 0.2822], ["Ge", "2b", 0.5, 0, 0.8077]], "relaxed_in": "r²SCAN", "before_relaxation": {"source": "a calculated one from the Open Quantum Materials Database", "space_group": "Amm2", "cell": {"a": 7.087, "b": 3.768, "c": 10.149}, "sites": [["Sc", "2a", 0, 0, 0], ["Hf", "2b", 0.5, 0, 0.0923], ["Pt", "4c", 0.2031, 0, 0.6776], ["Pt", "4c", 0.2998, 0, 0.416], ["Ge", "2a", 0, 0, 0.2819], ["Ge", "2b", 0.5, 0, 0.8122]]}}, "values": {"formation_energy_eV_per_atom": -0.977, "energy_above_hull_meV_per_atom": 49, "cohesive_energy_eV_per_atom": 6.09, "band_gap_eV": 0.0, "states_at_fermi_level_per_eV_per_atom": 0.28, "unenhanced_sommerfeld_coefficient_mJ_per_K2_per_mol_of_atoms": 0.65, "density_g_per_cm3": 14.32, "volume_Å3_per_atom": 16.65, "magnetic_order": "none", "formation_energy_with_spin_orbit_eV_per_atom": -0.953, "band_gap_with_spin_orbit_eV": 0.0, "states_at_fermi_level_with_spin_orbit_per_eV_per_atom": 0.28, "dimensions_of_bonding": 3, "is_polar": true, "nearest_neighbours_Å": {"Pt–Ge": 2.48, "Hf–Ge": 2.84, "Sc–Ge": 2.85}, "neighbours": {"Sc": "3 Ge (1 at 2.85 and 2 at 2.89 Å), 8 Pt (4 at 2.95 and 4 at 2.96 Å) and 2 Hf at 3.63 Å [2 more Pt at 3.57 Å]", "Hf": "3 Ge (1 at 2.84 and 2 at 2.90 Å), 8 Pt (4 at 2.94 and 4 at 2.95 Å), 2 Sc at 3.63 Å and 2 Hf at 3.76 Å [2 more Pt at 3.56 Å]", "Pt1": "3 Ge (1 at 2.48 and 2 at 2.59 Å), 4 Pt (1 at 2.74, 1 at 2.84 and 2 at 3.12 Å), 2 Hf at 2.95 Å and 2 Sc at 2.95 Å", "Pt2": "3 Ge (1 at 2.49 and 2 at 2.57 Å), 4 Pt (1 at 2.74, 1 at 2.80 and 2 at 3.12 Å), 2 Hf at 2.94 Å and 2 Sc at 2.96 Å", "Ge1": "6 Pt (2 at 2.49 and 4 at 2.59 Å) and 3 Sc (1 at 2.85 and 2 at 2.89 Å)", "Ge2": "6 Pt (2 at 2.48 and 4 at 2.57 Å) and 3 Hf (1 at 2.84 and 2 at 2.90 Å)"}, "shortest_distances_of_other_pairs_Å": {"Sc–Sc": 3.76, "Ge–Ge": 3.76}, "lowest_mixture_of_other_formulas": [{"formula": "ScPtGe", "space_group": "Pnma", "share_of_atoms": 0.375, "formation_energy_eV_per_atom": -1.149, "structure_is_from": "the Materials Project"}, {"formula": "HfPt3", "space_group": "P6_3/mmc", "share_of_atoms": 0.333, "formation_energy_eV_per_atom": -1.15, "structure_is_from": "the Materials Project"}, {"formula": "PtGe", "space_group": "Pnma", "share_of_atoms": 0.167, "formation_energy_eV_per_atom": -0.471, "structure_is_from": "the Materials Project"}, {"formula": "HfPtGe", "space_group": "F-43m", "share_of_atoms": 0.125, "formation_energy_eV_per_atom": -1.07, "structure_is_by_analogy": true}], "energy_above_that_mixture_meV_per_atom": 49}, "notes_on_the_results": {"notes": ["No lower state came from starting with parallel spins."]}, "run_times": {"relaxation_and_ground_state": ["The learned potential PET-MAD, first guess at the structure, which DFT may not use (8 atoms): 18 s on 4 vCPUs (AMD EPYC).", "Our DFT code, r²SCAN single point, 5 runs (8 atoms): from 12 s (72 k-points, spin-polarised) to 37 s (750 k-points) on 4 vCPUs (AMD EPYC), summing to 1.9 min.", "Our DFT code, r²SCAN relaxation (8 atoms, 288 k-points, 7 steps): 21 s on 16 vCPUs (AMD EPYC).", "Our DFT code, r²SCAN single point with band energies (8 atoms, 384 k-points, bands at 295 k-points): 21 s on 16 vCPUs (AMD EPYC).", "Our DFT code, r²SCAN single point with density of states (8 atoms, 144 k-points, 1,152-point k-mesh for the density of states): 32 s on 4 vCPUs (AMD EPYC).", "Our DFT code, r²SCAN+SOC single point with density of states (8 atoms, 144 k-points, 1,152-point k-mesh for the density of states): 43 s on 16 vCPUs (AMD EPYC).", "Together these used 34 vCPU-minutes."]}}